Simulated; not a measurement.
{"formula": "PbS", "space_group": "Cmcm", "property": "spin–orbit splittings at the band edges", "method": {"name": "r²SCAN with spin–orbit coupling", "program": "dft", "known_error": "In our tests on 11 semiconductors with no atom heavier than tellurium, r²SCAN's split-off energies were typically 5% under the measured ones (in Carrier and Wei, arXiv:cond-mat/0403409), while its gaps are usually too narrow, and its spin splittings have had only one test against measurement (Sakano et al., arXiv:1205.3005)."}, "notes": ["The bands, and so the gap, were made self-consistent with spin–orbit coupling, with no atom moved.", "The crystal has an inversion, which with time reversal keeps every level twofold, so no band's spins are split.", "Coordinates of k are in the reciprocal axes of the conventional cell.", "The remaining notes are on the crystal's structure and ground state.", "Without spin–orbit coupling, the gap in r²SCAN+rVV10 of a compound of Pb, Bi or Po can be far wider than the real one, as it is in PbTe and Bi₂Te₃.", "With spin–orbit coupling a gap in r²SCAN+rVV10 is usually too narrow, so it needn't be nearer the real one than the gap without."], "values": {"r²SCAN_gap_without_the_coupling_eV": 1.35, "r²SCAN_gap_with_the_coupling_eV": 1.07, "valence_top_at": "near k = (0, 1, 0.37)", "conduction_bottom_at": "near k = (0, 1, 0.36)", "valence_spin_splitting_meV": 0, "valence_spin_splitting_coefficient_α_eV_Å": 0, "conduction_spin_splitting_meV": 0, "conduction_spin_splitting_coefficient_α_eV_Å": 0}, "measured": ["Measured on PbS (phase not stated): band gap 0.4 eV (195 K).", "Measured on PbS (phase not stated): band gap 0.41 eV (direct, bulk).", "Measured on PbS (Fm-3m): band gap 0.42 eV (300 K)."], "structure": {"cell": {"a": 4.13, "b": 11.734, "c": 4.258}, "sites": [["Pb", "4c", 0, 0.1276, 0.25], ["S", "4c", 0, 0.3562, 0.25]], "relaxed_in": "r²SCAN+rVV10", "starting_structure": "a calculated one from the Materials Project"}, "ground_state": {"method": "r²SCAN+rVV10", "program": "dft", "energy_above_hull_meV_per_atom": 19, "magnetic_order": "none"}, "notes_on_the_results": {"notes": ["Without the coupling, neither edge is a threefold level that lies clear of the other bands, so no split-off energy is given.", "The remaining notes are on the crystal's structure and ground state.", "The crystal lies 19 meV per atom above another structure of this formula, a measured one (COD 9013402) in space group Fm-3m."]}, "run_times": {"this_property": ["r²SCAN single point, 2 runs (4 atoms): 3 s (120 k-points) and 3 s (420 k-points) on 4 vCPUs.", "r²SCAN single point with band energies, 4 runs (4 atoms, 120 k-points): from 4 s (bands at 116 k-points) to 5 s (bands at 7 k-points) on 4 vCPUs, summing to 17 s.", "r²SCAN+SOC single point with band energies (4 atoms, 120 k-points, with a search for the band edges): 27 s on 16 vCPUs (AMD EPYC).", "Together these used 8.7 vCPU-minutes."]}}